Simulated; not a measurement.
{"formula": "MgTiCoNi", "space_group": "F-43m", "property": "relaxed structure and formation energy", "method": {"name": "r²SCAN", "program": "dft", "known_error": "On magnetic metals in our tests, it missed measured formation enthalpies by 0.08 eV per atom and volumes by 2% on average. Its competing phases and elements may have used any of our builds. Put on one zero, their energies agreed within 0.13 meV per atom in nine of ten, but about one magnetic run in fifty ended in another state."}, "notes": ["A learned potential took the relaxation's first steps, and DFT finished it. No distortion of lower symmetry was looked for, except any that an order of spins or orbitals brings, so the crystal may be unstable against one.", "The hull is built from a list of measured and predicted phases of these elements, in the same method. Most of those were relaxed by a learned potential and then loosely by DFT, which in a few left the potential's cell as it was.", "In our tests the cohesive energies of 22 transition metals missed by 0.4 eV per atom on average, and a compound carries its elements' errors in proportion.", "The states at the Fermi level are averaged over about 0.1 eV.", "Our list of phases has no other structure of this formula, so none was compared.", "r²SCAN puts the magnetic metals Cr, Fe and Co too low in energy beside many of their compounds, so one that has been made can seem unstable, most of all where that element is among its competing phases. In our tests, the formation energies of CoSb, Co₂P, Zr₂Co, HfCo₂, FeGe, FeSi and Cr₃Si lay about 0.1 to 0.2 eV per atom above measured ones, but those of Pt's alloys with Cr or Fe (CrPt₃, FePt, FePt₃ and Fe₃Pt) lay about as far below.", "r²SCAN can give a metal moments that are too large, or that the real one lacks, and can choose the wrong order."], "values": {"formation_energy_eV_per_atom": -0.218, "energy_above_hull_meV_per_atom": 78, "cohesive_energy_eV_per_atom": 4.16, "band_gap_eV": 0.0, "states_at_fermi_level_per_eV_per_atom": 0.42, "unenhanced_sommerfeld_coefficient_mJ_per_K2_per_mol_of_atoms": 0.98, "density_g_per_cm3": 5.9, "volume_Å3_per_atom": 13.36, "magnetic_order": "antiferromagnetic", "kind_of_order_is_decided_in_this_method": true, "net_moment_μB_per_formula_unit": 0.0, "dimensions_of_bonding": 3, "is_polar": false, "nearest_neighbours_Å": {"Mg–Co": 2.59, "Mg–Ni": 2.59, "Ti–Co": 2.59}, "neighbours": {"Mg": "4 Co at 2.59 Å, 4 Ni at 2.59 Å and 6 Ti at 2.99 Å", "Ti": "4 Co at 2.59 Å, 4 Ni at 2.59 Å and 6 Mg at 2.99 Å", "Co": "4 Ti at 2.59 Å, 4 Mg at 2.59 Å and 6 Ni at 2.99 Å", "Ni": "4 Mg at 2.59 Å, 4 Ti at 2.59 Å and 6 Co at 2.99 Å"}, "lowest_mixture_of_other_formulas": [{"formula": "MgTi5Co6", "space_group": "Immm", "share_of_atoms": 0.484, "formation_energy_eV_per_atom": -0.345, "structure_is_from": "Alexandria"}, {"formula": "Mg2Ni", "space_group": "P6_222", "share_of_atoms": 0.315, "formation_energy_eV_per_atom": -0.123, "structure_is_from": "the Materials Project"}, {"formula": "TiNi3", "space_group": "P6_3/mmc", "share_of_atoms": 0.194, "formation_energy_eV_per_atom": -0.465, "structure_is_from": "the Materials Project"}, {"formula": "Co", "share_of_atoms": 0.008}], "energy_above_that_mixture_meV_per_atom": 78}, "structure": {"cell": {"a": 5.979}, "sites": [["Mg", "4a", 0, 0, 0], ["Ti", "4b", 0.5, 0.5, 0.5], ["Co", "4c", 0.25, 0.25, 0.25], ["Ni", "4d", 0.75, 0.75, 0.75]], "relaxed_in": "r²SCAN", "before_relaxation": {"source": "a calculated one from the Alexandria database", "space_group": "F-43m", "cell": {"a": 5.983}, "sites": [["Mg", "4a", 0, 0, 0], ["Ti", "4b", 0.5, 0.5, 0.5], ["Co", "4c", 0.25, 0.25, 0.25], ["Ni", "4d", 0.75, 0.75, 0.75]]}}, "notes_on_the_results": {"notes": ["The formation energy is relative to hcp Mg, ω-Ti (lower in r²SCAN than its usual form), ferromagnetic fcc Co (lower in r²SCAN than its usual form) and ferromagnetic fcc Ni."]}, "run_times": {"relaxation_and_ground_state": ["The learned potential PET-OMat, first guess at the structure, which DFT may not use (4 atoms): 8 s on 4 vCPUs (AMD EPYC).", "r²SCAN single point, 7 runs: from 5 s (4 atoms, 9×9×9 k-mesh, light settings) to 20 s (8 atoms, 512 k-points, spin-polarised, light settings) on 4 vCPUs (Intel Xeon), summing to 70 s.", "r²SCAN single point, 2 runs (spin-polarised): 10 s (16 atoms, 256 k-points, light settings) and 20 s (8 atoms, 2,048 k-points) on 16 vCPUs (AMD EPYC).", "r²SCAN relaxation (4 atoms, 9×9×9 k-mesh, spin-polarised, 5 steps): 11 s on 4 vCPUs (Intel Xeon).", "r²SCAN relaxation (4 atoms, 16×16×16 k-mesh, spin-polarised, 5 steps): 27 s on 16 vCPUs (Intel Xeon).", "r²SCAN single point with band energies (8 atoms, 2,048 k-points, bands at 207 k-points, spin-polarised): 81 s on 16 vCPUs (Intel Xeon).", "Together these used 43 vCPU-minutes."]}}